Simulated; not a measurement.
{"step": "As–H + HF → As–F + H₂", "site": "a dangling bond on As, backed by one Al, one Ga and one In", "place": "1.0 Å into the In₀.₅Ga₀.₅As from interface 2, the lower As-terminated (001) face of In₀.₅Ga₀.₅As under Al₂O₃", "stack": "Al₂O₃ on As-terminated In₀.₅Ga₀.₅As(001)", "series": ["a molecule that takes the H off one passivated site (at H107, a dangling bond on As, backed by one Al, one Ga and one In) in a stack of Al₂O₃ on As-terminated In₀.₅Ga₀.₅As(001), by the molecule", "the step X–H + HF → X–F + H₂ (X is the site's own atom), at the dangling bonds in a stack of Al₂O₃ on As-terminated In₀.₅Ga₀.₅As(001)"], "model": "The clean cell has 247 atoms and is 11.8 × 11.7 Å in the plane. It repeats 20 Å of In₀.₅Ga₀.₅As and 12 Å of amorphous Al₂O₃, with no vacuum. The cell is a periodic stack of 20 Å of In₀.₅Ga₀.₅As(001), at its own r²SCAN lattice in the plane, and 12 Å of amorphous Al₂O₃, of about 3.2 g/cm³. The alloy is ordered, with In and Ga in alternate planes that are normal to the interface. The channel's two faces have 13 As–Al and 4 As–H bonds, and 4 As–As between their own atoms. The film has just enough oxygen to close every shell. The learned potentials NEP89 and PET-MAD melted the film and cooled it over about 110 ps, with restraints that kept the faces' chosen bonds, the layers and a small dipole, and kept it from crystallising. It was chosen from several such quenches for a clean gap and a weak field in the channel, in r²SCAN. r²SCAN made and undid 12 defects in it, to let it settle, and relaxed its atoms and its period. A real interface has many local structures, and this is only one model. Its faces' As was allowed to bond to the film's metal but not to O, which sets a large dipole. Seven As atoms there are threefold. In HSE06 the film's bands, and probably its defects' levels with them, lie 1.7 eV lower against the channel than on a cation-terminated (001) face, and the barrier for electrons is 1.1 eV in place of 2.8. Measured barriers are nearer the latter.", "method": "Plane-wave PAW DFT in our DFT code, with waves that fade out about a cutoff of 510 eV and end at 561, the one k-point (¼, ¼, ¼) and 0.01 eV of Gaussian smearing. A model of springs sketched routes for this step, with its possible partners and the sides from which they meet. PET-MAD and another learned potential followed those, and proposed 4 routes. The meta-GGA r²SCAN took a single point at each one's top, and relaxed the ends of each, with all atoms free in a fixed lattice. It ran a climbing-image nudged elastic band of five inner images on 2 of them, and the one with about the lowest top is given, with a preference for the named bonds and for low ends. The screened hybrid HSE06 then relaxed that route's ends and band again. The values in the double range-separated hybrid HISS are single points on HSE06's structures. The values in r²SCAN+rVV10 and the GGA RPBE are single points on r²SCAN's structures. The periodic images of each stage's fitted dipole are removed by this study's own model of layered dielectrics. Every functional's start, top and end were solved with a search for lower electronic states. This is one step at one site of one model, and another mechanism can be lower. The energies have no vibrations, tunnelling or temperature.", "known_errors": "Against 10 measured activation energies of H₂'s reaction with dangling bonds and of the H's loss, with zero-point terms, HSE06 was 0.35 eV off on average (16% of their size). That missed our marks, but beat predicting no change between like cases. The others' mean misses were: HISS 0.36 eV (17%), r²SCAN 0.39 eV (18%). At the Si and Ge of a channel, its barriers counted from H₂ in the gas were on average 0.33 eV too low (21%), and its energies to free an H atom 0.48 eV too high (18%). Some of the measured barriers count from H₂ dissolved in the oxide, which could move that first error by 0.1 eV (6%) either way. Those are all in Si, SiGe, SiC or SiO₂, and no other material's, passivant's or step's energy was checked. In 162 cases drawn at random, a wider search from another seed found a top over 0.1 eV lower in r²SCAN for 11, by up to 1.05 eV (65% of its barrier). In 124 cases, VASP's r²SCAN barrier on the same structures differed by 0.01 eV on average (0.9%). A site alone was relaxed once from the clean stack's structure, with no search for lower forms. ", "notes": ["In HSE06 and r²SCAN the program warned that an end may lie above its minimum, which would make the barrier from it too low.", "In HSE06 the path from the end has to climb at least 0.84 eV out of a well past the top, which is more than its barrier. So no rate is given that way.", "In HSE06 the path passes a well of at least 0.84 eV, so it is more than one step, and only one of its tops was climbed.", "In HSE06 the path dips at least 0.32 eV under its start on that side of the top, so the barrier from that dip is higher.", "In r²SCAN the path from the end has to climb at least 0.76 eV out of a well past the top, which is more than its barrier. So no rate is given that way.", "In r²SCAN the path passes a well of at least 0.76 eV, so it is more than one step, and only one of its tops was climbed.", "In r²SCAN the path dips at least 0.27 eV under its start on that side of the top, so the barrier from that dip is higher."], "conventions": "The reaction energy is the end's less the start's. Each is this route's own local minimum, with the reactants or the products side by side, and their lowest form can lie well under it. Atoms keep their numbers in the clean stack, but for added ones and the site's own H, which follow those, and z runs across the layers. Each near atom is given in one periodic image, so a bond may cross the cell's edge. An IAO charge is an atom's charge in our DFT code's intrinsic atomic orbitals.", "bonds_in_HSE06": {"broken": ["As2–H248", "F249–H250"], "formed": ["As2–F249", "H248–H250"]}, "barrier_eV": {"HSE06": 1.06, "HISS": 1.06, "r²SCAN": 0.98, "r²SCAN+rVV10": 0.97, "RPBE": 0.88}, "reverse_barrier_eV": {"HSE06": 0.12, "HISS": 0.08, "r²SCAN": 0.09, "r²SCAN+rVV10": 0.09, "RPBE": 0.16}, "reaction_energy_eV": {"HSE06": 0.94, "HISS": 0.97, "r²SCAN": 0.89, "r²SCAN+rVV10": 0.88, "RPBE": 0.71}, "eV over the neutral passivated site alone and HF in the gas": {"start": {"HSE06": 0.11, "HISS": 0.06, "r²SCAN": -0.12, "r²SCAN+rVV10": -0.28, "RPBE": 0.52}, "top": {"HSE06": 1.17, "HISS": 1.12, "r²SCAN": 0.86, "r²SCAN+rVV10": 0.69, "RPBE": 1.4}, "end": {"HSE06": 1.06, "HISS": 1.04, "r²SCAN": 0.77, "r²SCAN+rVV10": 0.6, "RPBE": 1.23}}, "eV over the neutral passivated site alone and H₂ in the gas": {"start": {"HSE06": -0.41, "HISS": -0.48, "r²SCAN": -0.42, "r²SCAN+rVV10": -0.52, "RPBE": 0.13}, "top": {"HSE06": 0.66, "HISS": 0.58, "r²SCAN": 0.56, "r²SCAN+rVV10": 0.45, "RPBE": 1.0}, "end": {"HSE06": 0.54, "HISS": 0.49, "r²SCAN": 0.47, "r²SCAN+rVV10": 0.37, "RPBE": 0.84}}, "reaction_energy_between_the_separated_parts_eV": {"HSE06": 0.52, "HISS": 0.54, "r²SCAN": 0.3, "r²SCAN+rVV10": 0.24, "RPBE": 0.39}, "agreement_of_the_functionals": {"spread_of_the_barrier": "0.18 eV, or 17% of HSE06's barrier", "all_give_the_reaction_energy_one_sign": true}, "paths": {"HSE06": {"distance_along_it_angstrom": [0.0, 2.01, 3.92, 6.0, 7.49, 9.44, 10.2], "uncorrected_energy_eV": [0.0, 0.29, 0.52, -0.32, 0.22, 1.06, 0.94], "lengths_angstrom": {"As2–H248": [1.52, 1.54, 1.65, 2.81, 3.45, 3.19, 3.16], "As2–F249": [3.55, 3.39, 3.4, 3.29, 2.8, 1.83, 1.81], "H248–H250": [3.31, 1.59, 1.47, 1.32, 0.77, 0.75, 0.75], "F249–H250": [0.98, 0.94, 0.95, 0.97, 1.9, 2.05, 2.09]}}, "r²SCAN": {"distance_along_it_angstrom": [0.0, 2.05, 3.79, 6.1, 7.44, 9.31, 10.08], "uncorrected_energy_eV": [0.0, 0.31, 0.49, -0.27, 0.09, 0.98, 0.89], "lengths_angstrom": {"As2–H248": [1.52, 1.54, 1.6, 2.83, 3.4, 3.16, 3.15], "As2–F249": [3.57, 3.42, 3.33, 3.22, 2.88, 1.86, 1.83], "H248–H250": [3.33, 1.61, 1.44, 1.27, 0.76, 0.75, 0.75], "F249–H250": [1.0, 0.95, 0.96, 0.99, 1.92, 2.01, 2.09]}}}, "hydrogen's_vibrations_in_r²SCAN": {"moving_atoms_with_all_others_held": ["H248", "H250"], "harmonic_modes_per_cm": {"start": [535, 658, 715, 831, 2135, 2420], "top": [170, 367, 437, 569, 629, 4239], "end": [239, 392, 444, 552, 639, 4254]}, "note": "The top's unstable mode needs atoms that are held here, so it isn't among these, and the top's zero-point term keeps a mode too many.", "zero_point_energy_to_add_eV": {"barrier": {"H": -0.055, "D": -0.039}, "reverse_barrier": {"H": -0.007, "D": -0.005}, "reaction_energy": {"H": -0.048, "D": -0.034}}}, "electrons_in_HSE06": {"gap of In₀.₅Ga₀.₅As, eV": 0.52, "start": {"iao_charges": {"H248": 0.01, "F249": -0.46, "H250": 0.39, "As2": -0.12}}, "top": {"iao_charges": {"H248": 0.0, "F249": -0.54, "H250": 0.04, "As2": 0.32}}, "end": {"iao_charges": {"H248": 0.01, "F249": -0.52, "H250": 0.04, "As2": 0.33}}}, "ends_in_HSE06": {"start": [{"atom": "H248", "bonds_angstrom": {"As2": 1.519}}, {"atom": "F249", "bonds_angstrom": {"H250": 0.978}}, {"atom": "H250", "bonds_angstrom": {"F249": 0.978}}, {"atom": "As2", "bonds_angstrom": {"H248": 1.519, "Ga12": 2.49, "Al188": 2.597, "In13": 2.786}, "bond_angles_degrees": [86.7, 87.6, 94.3, 101.9, 123.7, 134.3]}], "end": [{"atom": "H248", "bonds_angstrom": {"H250": 0.751}}, {"atom": "F249", "bonds_angstrom": {"As2": 1.812}}, {"atom": "H250", "bonds_angstrom": {"H248": 0.751}}, {"atom": "As2", "bonds_angstrom": {"F249": 1.812, "Ga12": 2.523, "Al188": 2.652, "In13": 2.826}, "bond_angles_degrees": [78.2, 93.3, 97.3, 104.7, 120.2, 135.1]}]}, "near_atoms_in_HSE06_angstrom": {"start": {"H250": [2.61, -3.14, 0.78], "H248": [-0.17, -1.37, 1.07], "F249": [2.25, -2.28, 0.47], "O163": [-1.1, -0.12, -2.3], "Al188": [-1.33, -1.77, -1.59], "O176": [1.65, -0.08, -2.05], "Al152": [0.28, 0.96, -2.48], "In15": [0.42, 1.64, 2.26], "O175": [0.41, -2.58, -1.42], "As7": [2.76, 0.69, 1.01], "As2": [-1.27, -2.4, 0.92], "O160": [-0.22, 2.5, -1.76], "As4": [-1.92, 2.26, 1.37], "Al218": [-1.86, 2.62, -0.96], "Al142": [1.83, -1.82, -2.14], "Al111": [3.54, 0.21, -1.44], "O231": [-3.25, -1.36, -1.83], "O131": [-3.14, 1.8, -1.88], "As20": [-1.17, 0.12, 3.91], "Ga12": [-2.73, -1.36, 2.65], "O227": [3.57, -1.71, -1.84], "Al115": [0.68, -4.29, -0.85], "Ga16": [3.67, -1.08, 2.61], "In13": [0.3, -4.12, 2.46], "As21": [2.03, -2.65, 3.84], "O112": [1.95, -4.59, -2.08], "As5": [2.41, -5.2, 0.95], "As6": [5.36, -2.16, 1.15], "Al147": [3.05, -5.84, -1.36]}, "top, those over 0.1 Å from the start": {"H250": [0.0, 0.0, 0.0], "H248": [-0.64, 0.39, -0.04], "F249": [0.21, -1.56, 1.31], "O175": [0.49, -2.52, -1.34], "As2": [-1.26, -2.58, 0.94], "Ga12": [-2.77, -1.46, 2.62], "Ga16": [3.57, -1.18, 2.59], "In13": [0.32, -4.32, 2.47], "As21": [1.97, -2.74, 3.84], "As5": [2.54, -5.04, 0.96], "As6": [5.22, -2.28, 1.11]}, "end, those over 0.1 Å from the start": {"H250": [0.1, 0.08, -0.06], "H248": [-0.57, 0.43, -0.06], "F249": [0.25, -1.5, 1.31], "O175": [0.5, -2.52, -1.34], "Ga16": [3.58, -1.18, 2.58], "In13": [0.33, -4.3, 2.46], "As5": [2.55, -5.02, 0.96], "As6": [5.24, -2.27, 1.12]}}, "other_routes_in_r²SCAN": ["Its top lies 0.60 eV under the given one's, and in it As1–As2 also forms and As2–F249 doesn't change as named."], "run_times": ["r²SCAN relaxation in our DFT code (247 atoms): 162 s on 16 vCPUs (AMD EPYC).", "r²SCAN single point with a search for lower states in our DFT code, 4 runs (247 to 249 atoms): 108 to 308 s each on 32 vCPUs (AMD EPYC, Intel Xeon).", "sketches of the reaction's routes from a model of springs: 4 s on 2 vCPUs (AMD EPYC).", "searches for saddles and their ends with a learned potential, and not DFT (249 atoms): 203 s on one shared H100.", "r²SCAN single point in our DFT code, 4 runs (249 atoms): 80 to 329 s each on 16 vCPUs (AMD EPYC, Intel Xeon).", "r²SCAN relaxation of a reaction's end in our DFT code, 4 runs (249 atoms): 235 to 613 s each on 16 vCPUs (AMD EPYC, Intel Xeon).", "search of the reaction's routes with the learned potential PET-MAD (249 atoms): 1,036 s on 16 vCPUs (Intel Xeon).", "r²SCAN relaxation of a reaction's end in our DFT code, 7 runs (247 to 249 atoms): 14 to 32 s each on one H100.", "r²SCAN elastic band in our DFT code, 2 runs (249 atoms): 77 to 107 s each on one H100.", "r²SCAN single point with a search for lower states in our DFT code (247 atoms): 19 s on one H100.", "HSE06 relaxation in our DFT code (247 atoms): 280 s on 32 vCPUs (AMD EPYC).", "HSE06 single point with a search for lower states in our DFT code (247 atoms): 54 s on one H200.", "HSE06 relaxation of a reaction's end in our DFT code, 3 runs (247 to 249 atoms): 21 to 24 s each on one H100.", "HSE06 elastic band in our DFT code (249 atoms): 229 s on one H100.", "HSE06 single point with a search for lower states in our DFT code, 4 runs (247 to 249 atoms): 55 to 59 s each on one H100.", "HISS single point with a search for lower states in our DFT code, 4 runs (247 to 249 atoms): 70 to 109 s each on one H100.", "HISS single point with a search for lower states in our DFT code (247 atoms): 81 s on one H200.", "RPBE single point with a search for lower states in our DFT code, 4 runs (247 to 249 atoms): 78 to 595 s each on 32 vCPUs (AMD EPYC, Intel Xeon).", "RPBE single point with a search for lower states in our DFT code (247 atoms): 19 s on one H100.", "r²SCAN+rVV10 single point with a search for lower states in our DFT code, 4 runs (247 to 249 atoms): 88 to 465 s each on 32 vCPUs (AMD EPYC, Intel Xeon).", "r²SCAN+rVV10 single point with a search for lower states in our DFT code (247 atoms): 21 s on one H100.", "r²SCAN displacements of hydrogen in our DFT code, 3 runs (249 atoms): 619 to 796 s each on 16 vCPUs (Intel Xeon)."]}